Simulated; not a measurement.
{"material": "amorphous SiO₂/largely crystalline HfO₂ with an oxide layer of 75% Mo and 25% In", "family": "dipole layers between amorphous silica and largely crystalline hafnia", "design": {"dopant": "Mo", "codopant": "In", "share": 25}, "added_cations_1e14_per_cm2": {"In": 1.81, "Mo": 5.44}, "method": "Learned potentials made this structure. NEP89 quenched the two films, and PET-MAD relaxed them, and then, with every mass set to 25 u, melted the middle of the stack at 5000 K, held it at 3200 K for 4.5 ps, cooled it to 1400 K in 9 ps and then to 100 K, and relaxed it. r²SCAN at 500 eV (PAW, Γ point, dipole correction) then relaxed it for up to 12 steps, towards 0.12 eV/Å. Atoms tagged 0 stayed where the potentials put them, and those tagged 2 moved as one body. The undoped stacks' and crystalline oxides' values were calculated beforehand in the DFT code, with the same PAW files. A threshold shift is the vacuum step of a blank, which is the same stack with a layer of HfO₂, less this stack's.", "check_against_measurements": "This method missed its check: for six elements, differences between mean shifts were 0.32 V off, where 0.25 was allowed and predicting no change gives 0.44. That supports a large change's direction, and not its size. The other quantities are unchecked. No measured shift was compared for In. No measured shift was compared for Mo.", "limits": "There is no silicon channel, gate metal or fixed charge, and the layer was put at the interface by hand. The potentials have no explicit long-range electrostatics. PET-MAD's energies favour large dipoles more than r²SCAN's do, so it probably exaggerates differences between layers. The slab's free faces can set its gap. The melt's height is fixed by an assumed volume for each oxide, which the added thickness mostly repeats.", "note": "This is one small glass. Its step scatters from glass to glass by 0.6 to 1.2 V, depending on the layer, so only the mean of many is a prediction. A state's shares are as the DFT code divides it among the atoms, and another division would give other shares.", "zero_of_the_shifts": "The blank only adds HfO₂ to HfO₂, which should shift nothing, yet its vacuum step lies 0.26 ± 0.05 V from that of the stack with no layer, for an unknown cause. So the zero of these shifts is unsure by about that much, and those from the blank were mostly more negative than the measured ones.", "threshold_shift_of_all_cells_V": {"mean": -0.289, "standard_error": 0.073, "cells": 125, "mean_from_the_stack_with_no_layer": -0.028}, "r2SCAN": {"vacuum_step_hafnia_less_silica_eV": -0.095, "slab_gap_eV": 1.453, "highest_filled_state_shares": {"Si": 0.0, "O": 0.95, "Hf": 0.05, "Mo": 0.0, "In": 0.0}, "lowest_empty_state_shares": {"Si": 0.01, "O": 0.39, "Hf": 0.0, "Mo": 0.59, "In": 0.0}, "threshold_shift_V": -1.738, "largest_force_left_eV_per_angstrom": 0.085, "dopants": {"In": {"effective_coordination_number": 4.81, "oxygen_bond_angstrom": 2.129, "share_of_its_oxygens_on_Si": 0.5, "share_of_its_oxygens_on_Hf": 0.12}, "Mo": {"effective_coordination_number": 3.81, "oxygen_bond_angstrom": 1.775, "share_of_its_oxygens_on_Si": 0.25, "share_of_its_oxygens_on_Hf": 0.33}}, "Si_O_Si_bridges": 43, "oxygens_on_one_Si": 10, "O_O_bonds": 0}, "structure_from_the_learned_potentials": {"cell_angstrom": [10.5, 10.5, 31.0], "elements": "Si O O O O Si O Si O O O O O O O O Si O O O O Si Si O Si Si Si Si O O O O O O O O O Si O O O Si Si O O O Si O Si Si Si Si O O Si O O O O O O O Si Si O O Si Si O Si O O Hf O O O Hf O O Hf O Hf Hf Hf O O O Hf Hf Hf O O O O O O O O O O O Hf O Hf Hf O O O Hf Hf O Hf O Hf O O O O O Hf Hf O O O O O Hf O O O O Hf Hf O Hf O O O O O O O Hf Hf O Mo O O O O O O O Mo In O O Mo In O O O O O O O O O O O Mo Mo Mo", "tags": "11111001100110100000000001110111011111111100100110011011011010110000000121211111112121121212121212212222112111111121222221222111221221112222122211111111111111111111111111111", "positions_angstrom": [[0.17, 8.916, 10.852], [6.698, 4.594, 12.088], [8.987, 0.694, 12.086], [3.427, 5.146, 12.098], [4.03, 0.41, 10.544], [8.188, 0.898, 7.146], [1.486, 5.811, 5.498], [4.021, 1.9, 11.299], [0.132, 6.655, 13.403], [5.612, 6.841, 7.494], [10.018, 4.666, 8.757], [8.421, 2.854, 11.059], [6.893, 7.998, 15.143], [2.063, 1.444, 8.118], [9.109, 9.067, 10.385], [3.98, 1.221, 6.169], [5.26, 0.381, 6.74], [0.76, 6.857, 7.813], [5.217, 0.581, 8.34], [10.128, 4.132, 6.25], [8.543, 2.496, 7.473], [6.962, 6.324, 8.293], [1.515, 7.2, 6.407], [6.756, 0.891, 6.334], [4.861, 9.972, 9.448], [2.329, 4.506, 11.073], [9.78, 1.891, 11.304], [6.971, 2.99, 11.757], [9.312, 0.175, 6.172], [2.988, 3.057, 10.636], [6.887, 7.184, 12.372], [0.858, 4.762, 11.791], [3.102, 7.544, 6.62], [0.198, 9.254, 12.429], [5.626, 2.375, 11.142], [3.575, 1.867, 12.841], [6.3, 9.424, 10.084], [10.496, 6.143, 11.876], [1.243, 10.005, 10.242], [10.372, 1.626, 9.774], [6.736, 5.791, 9.864], [3.611, 5.557, 13.632], [1.259, 4.335, 6.211], [4.125, 8.691, 8.755], [2.048, 5.505, 9.832], [7.865, 5.227, 7.427], [2.407, 1.551, 6.487], [8.309, 9.188, 13.498], [6.933, 8.35, 13.522], [0.943, 5.465, 8.634], [9.067, 4.085, 7.506], [7.796, 9.158, 9.435], [4.849, 4.64, 14.24], [0.387, 9.993, 8.037], [9.573, 10.138, 13.167], [0.518, 2.236, 12.255], [1.448, 0.438, 5.791], [7.055, 2.574, 13.394], [2.249, 5.481, 14.486], [7.754, 7.709, 8.726], [8.946, 5.874, 11.469], [8.077, 10.421, 8.492], [7.34, 5.952, 11.388], [1.093, 6.64, 14.713], [0.643, 8.482, 5.854], [5.111, 9.277, 6.415], [0.287, 9.986, 6.414], [4.492, 8.036, 7.298], [2.027, 2.975, 5.754], [0.948, 0.635, 9.038], [1.867, 4.512, 7.714], [0.132, 6.304, 15.956], [8.349, 9.665, 23.964], [9.227, 6.017, 18.41], [4.468, 9.658, 25.45], [5.842, 2.659, 21.651], [10.02, 0.903, 21.376], [8.625, 0.927, 19.888], [8.702, 8.088, 19.878], [2.085, 6.227, 20.115], [5.837, 9.63, 21.628], [4.805, 7.808, 21.306], [0.515, 0.903, 25.061], [2.041, 9.633, 20.065], [7.234, 0.916, 23.681], [8.593, 6.22, 21.737], [5.667, 3.494, 19.205], [5.766, 0.911, 25.074], [7.589, 6.368, 19.872], [3.106, 6.149, 23.97], [3.318, 9.742, 21.735], [1.66, 9.651, 25.488], [6.232, 7.929, 19.869], [4.469, 6.152, 25.452], [3.425, 6.156, 21.863], [1.661, 6.148, 25.489], [0.617, 4.37, 19.672], [6.914, 6.164, 25.502], [1.664, 2.649, 25.488], [0.621, 6.126, 21.549], [4.519, 4.408, 23.486], [0.517, 7.901, 25.065], [4.515, 0.906, 23.489], [0.516, 4.401, 25.064], [1.941, 2.741, 20.143], [7.765, 5.185, 14.484], [4.472, 2.66, 25.443], [3.217, 4.438, 19.992], [7.325, 2.477, 20.295], [10.044, 7.944, 21.362], [2.15, 0.964, 15.765], [4.682, 0.846, 21.293], [4.607, 1.494, 17.087], [9.852, 4.433, 21.318], [9.762, 0.915, 23.477], [3.287, 2.532, 21.756], [9.766, 7.91, 23.481], [4.519, 7.9, 23.492], [9.719, 9.664, 25.435], [5.765, 4.411, 25.076], [8.352, 6.164, 23.97], [3.395, 7.875, 19.908], [7.237, 7.912, 23.684], [6.915, 2.662, 25.496], [6.911, 9.662, 25.494], [8.589, 9.699, 21.842], [4.634, 4.344, 21.396], [8.59, 2.61, 21.878], [1.988, 0.901, 23.673], [9.72, 6.159, 25.443], [0.553, 2.753, 21.621], [8.35, 2.665, 23.966], [3.105, 9.652, 23.971], [0.637, 9.664, 21.618], [7.309, 9.673, 20.168], [5.892, 5.85, 21.072], [9.763, 4.413, 23.48], [1.992, 7.899, 23.68], [7.236, 4.418, 23.686], [1.988, 4.4, 23.675], [0.934, 0.938, 19.898], [9.722, 2.661, 25.437], [5.768, 7.908, 25.079], [3.104, 2.652, 23.966], [4.098, 4.804, 17.161], [5.637, 4.364, 17.652], [1.794, 5.958, 18.073], [4.142, 9.416, 15.714], [2.245, 2.642, 18.005], [7.469, 0.334, 15.654], [0.51, 7.316, 10.835], [3.415, 0.87, 19.557], [6.519, 5.831, 18.004], [0.154, 5.359, 17.6], [1.743, 1.298, 13.628], [10.451, 3.771, 17.04], [1.848, 8.066, 14.988], [3.93, 8.892, 14.126], [0.95, 9.658, 16.062], [6.48, 3.504, 16.154], [7.15, 9.397, 17.934], [5.572, 9.257, 13.289], [10.435, 0.261, 14.406], [2.774, 9.88, 13.302], [0.901, 7.955, 19.803], [9.507, 9.042, 16.479], [6.119, 0.853, 19.832], [8.21, 4.294, 19.992], [4.144, 7.071, 13.748], [2.071, 9.93, 17.854], [7.746, 9.305, 16.308], [2.995, 1.151, 17.495], [6.571, 4.022, 14.417]]}, "structure_after_r2SCAN": {"cell_angstrom": [10.5, 10.5, 31.0], "elements": "Si O O O O Si O Si O O O O O O O O Si O O O O Si Si O Si Si Si Si O O O O O O O O O Si O O O Si Si O O O Si O Si Si Si Si O O Si O O O O O O O Si Si O O Si Si O Si O O Hf O O O Hf O O Hf O Hf Hf Hf O O O Hf Hf Hf O O O O O O O O O O O Hf O Hf Hf O O O Hf Hf O Hf O Hf O O O O O Hf Hf O O O O O Hf O O O O Hf Hf O Hf O O O O O O O Hf Hf O Mo O O O O O O O Mo In O O Mo In O O O O O O O O O O O Mo Mo Mo", "tags": "11111001100110100000000001110111011111111100100110011011011010110000000121211111112121121212121212212222112111111121222221222111221221112222122211111111111111111111111111111", "positions_angstrom": [[0.145, 8.851, 10.814], [6.616, 4.486, 12.04], [8.895, 0.585, 12.002], [3.264, 5.038, 12.122], [3.967, 0.346, 10.516], [8.188, 0.898, 7.146], [1.486, 5.811, 5.498], [3.935, 1.818, 11.297], [0.031, 6.509, 13.293], [5.612, 6.841, 7.494], [10.018, 4.666, 8.757], [8.342, 2.765, 11.053], [6.736, 7.793, 15.015], [2.063, 1.444, 8.118], [9.101, 9.044, 10.343], [3.98, 1.221, 6.169], [5.26, 0.381, 6.74], [0.76, 6.857, 7.813], [5.217, 0.581, 8.34], [10.128, 4.132, 6.25], [8.543, 2.496, 7.473], [6.962, 6.324, 8.293], [1.515, 7.2, 6.407], [6.756, 0.891, 6.334], [4.861, 9.972, 9.448], [2.235, 4.418, 11.032], [9.704, 1.816, 11.299], [6.886, 2.892, 11.758], [9.312, 0.175, 6.172], [2.9, 2.967, 10.618], [6.706, 7.053, 12.281], [0.701, 4.635, 11.612], [3.102, 7.544, 6.62], [0.102, 9.149, 12.395], [5.532, 2.292, 11.129], [3.448, 1.706, 12.816], [6.299, 9.433, 10.083], [10.383, 6.043, 11.77], [1.213, 9.971, 10.238], [10.365, 1.612, 9.777], [6.659, 5.738, 9.804], [3.413, 5.348, 13.685], [1.259, 4.335, 6.211], [4.125, 8.691, 8.755], [2.066, 5.482, 9.819], [7.865, 5.227, 7.427], [2.407, 1.551, 6.487], [8.115, 9.049, 13.312], [6.752, 8.207, 13.423], [0.943, 5.465, 8.634], [9.067, 4.085, 7.506], [7.785, 9.157, 9.429], [4.617, 4.356, 14.218], [0.387, 9.993, 8.037], [9.402, 9.99, 13.081], [0.409, 2.133, 12.302], [1.448, 0.438, 5.791], [6.931, 2.426, 13.365], [2.019, 5.232, 14.476], [7.754, 7.709, 8.726], [8.829, 5.81, 11.382], [8.077, 10.421, 8.492], [7.225, 5.835, 11.34], [0.85, 6.384, 14.696], [0.643, 8.482, 5.854], [5.111, 9.277, 6.415], [0.287, 9.986, 6.414], [4.492, 8.036, 7.298], [2.027, 2.975, 5.754], [0.948, 0.635, 9.038], [1.867, 4.512, 7.714], [-0.257, 5.989, 15.786], [7.611, 9.294, 23.768], [8.517, 5.65, 18.115], [3.73, 9.287, 25.255], [5.156, 2.282, 21.531], [9.318, 0.533, 21.191], [7.929, 0.568, 19.713], [7.992, 7.69, 19.675], [1.395, 5.899, 19.941], [5.133, 9.234, 21.448], [4.121, 7.417, 21.114], [-0.224, 0.532, 24.866], [1.344, 9.267, 19.891], [6.496, 0.545, 23.485], [7.863, 5.843, 21.512], [4.864, 3.176, 19.206], [5.027, 0.54, 24.879], [6.855, 5.989, 19.636], [2.368, 5.778, 23.774], [2.598, 9.419, 21.532], [0.921, 9.28, 25.293], [5.513, 7.566, 19.619], [3.73, 5.781, 25.256], [2.72, 5.793, 21.662], [0.922, 5.777, 25.293], [-0.178, 3.974, 19.418], [6.175, 5.793, 25.307], [0.925, 2.278, 25.292], [-0.103, 5.747, 21.328], [3.78, 4.037, 23.291], [-0.222, 7.53, 24.87], [3.776, 0.535, 23.294], [-0.223, 4.03, 24.869], [1.198, 2.41, 19.981], [7.433, 4.977, 14.657], [3.733, 2.289, 25.248], [2.455, 4.078, 19.826], [6.61, 2.112, 20.14], [9.32, 7.57, 21.169], [1.936, 0.668, 15.667], [4.009, 0.488, 21.169], [4.126, 1.632, 17.145], [9.106, 4.073, 21.114], [9.023, 0.544, 23.282], [2.581, 2.174, 21.566], [9.027, 7.538, 23.286], [3.78, 7.529, 23.296], [8.98, 9.293, 25.24], [5.027, 4.04, 24.881], [7.613, 5.793, 23.774], [2.701, 7.526, 19.73], [6.498, 7.541, 23.489], [6.176, 2.291, 25.301], [6.173, 9.291, 25.298], [7.881, 9.318, 21.642], [3.918, 3.968, 21.201], [7.884, 2.253, 21.684], [1.249, 0.53, 23.478], [8.981, 5.788, 25.247], [-0.163, 2.41, 21.44], [7.611, 2.294, 23.77], [2.366, 9.281, 23.776], [-0.081, 9.294, 21.426], [6.61, 9.296, 19.989], [5.174, 5.502, 20.88], [9.025, 4.042, 23.285], [1.254, 7.528, 23.484], [6.498, 4.046, 23.49], [1.25, 4.029, 23.479], [0.269, 0.578, 19.729], [8.984, 2.29, 25.242], [5.029, 7.537, 24.883], [2.366, 2.281, 23.771], [3.429, 4.318, 16.928], [4.897, 3.785, 17.521], [1.144, 5.56, 17.938], [3.989, 9.216, 15.726], [1.514, 2.296, 17.818], [7.227, 0.113, 15.555], [0.431, 7.236, 10.755], [2.798, 0.628, 19.382], [5.772, 5.275, 17.83], [-0.5, 4.984, 17.418], [1.612, 1.086, 13.601], [9.764, 3.447, 16.736], [1.61, 7.801, 15.006], [3.758, 8.672, 14.153], [0.615, 9.399, 15.942], [6.13, 3.066, 16.137], [6.631, 9.133, 17.773], [5.358, 9.069, 13.247], [10.184, 0.076, 14.373], [2.611, 9.654, 13.309], [0.202, 7.616, 19.608], [9.193, 8.823, 16.509], [5.418, 0.482, 19.681], [7.478, 3.923, 19.779], [3.988, 6.838, 13.886], [1.634, 9.683, 17.73], [7.452, 9.09, 16.245], [2.543, 0.954, 17.465], [6.323, 3.743, 14.501]]}, "run_times": ["melt and quench of 2 cells with the learned potential PET-MAD, 64 runs (173 atoms): 3,303 to 6,552 s each on 4 vCPUs (AMD EPYC).", "r²SCAN relaxation, 128 runs (173 atoms): 122 to 1,024 s each on 16 vCPUs (AMD EPYC, Intel Xeon).", "HSE06 single point, 3 runs (173 atoms): 577 to 1,211 s each on 16 vCPUs (AMD EPYC, Intel Xeon)."]}